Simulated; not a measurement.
{"formula": "ZrPd3Au4", "space_group": "Immm", "property": "orbital make-up of the electronic states", "method": {"name": "r²SCAN, with Löwdin's projections of the states", "program": "our DFT code", "known_error": "In our tests on 61 crystals, our DFT code and VASP agreed within 0.05 eV on a centre and 1 point on a share nine times in ten, but another choice of orbitals often changes a share by 10 to 60% of itself, and typically moves a centre by 0.1 eV, or by 0.3 for an early metal's d and 0.7 for a metal's p."}, "notes": ["Our DFT code projects the states on free atoms' orbitals, made orthogonal by Löwdin's method, and our own script averages over energy, so counts and shares are approximate.", "A shell's centre is the mean energy of the middle 80% of its filled states, over all its element's atoms, and its marks are the means around their 10% and 90% points. Its count includes its share of the bonds, so a formally empty shell has one too.", "Energies are from the Fermi level, and states are counted down to −12 eV, or −17 for Zr 4d. A shell may have gaps between its marks, so its centre is a mean and needn't be a level. Weight in a distant band can pull a mark far out, and the centre too.", "Densities of states are of both spins, and are converged to about 5%, except beside narrow peaks and in dips. Those at the Fermi level are averaged over about 0.1 eV, so beside a steep edge they take in its tail.", "These states are calculated without spin–orbit coupling, which would split Au 5d."], "caution": "Some of these results are doubtful; see the notes after them.", "structure": {"cell": {"a": 3.934, "b": 4.098, "c": 16.698}, "sites": [["Zr", "2a", 0, 0, 0], ["Pd", "2c", 0.5, 0.5, 0], ["Pd", "4j", 0.5, 0, 0.1197], ["Au", "4i", 0, 0, 0.2547], ["Au", "4j", 0.5, 0, 0.3782]], "relaxed_in": "r²SCAN", "starting_structure": "a calculated one from the Open Quantum Materials Database"}, "values": {"filled_shells": {"Zr 4d": {"electrons_per_atom": 2.8, "centre_eV": -3.43, "lower_mark_eV": -5.9, "upper_mark_eV": -0.6}, "Pd 4d": {"electrons_per_atom": 9.3, "centre_eV": -3.02, "lower_mark_eV": -5.3, "upper_mark_eV": -1.4}, "Au 5d": {"electrons_per_atom": 9.7, "centre_eV": -4.43, "lower_mark_eV": -6.1, "upper_mark_eV": -2.2}}, "states_at_the_fermi_level_per_eV_per_atom": 0.28, "mean_states_per_eV_per_atom_in_ranges_from_the_fermi_level": {"−1.5 to 0 eV": 0.54, "−0.3 to 0 eV": 0.34, "0 to 0.3 eV": 0.28, "0 to 1.5 eV": 0.4}, "shares_at_the_fermi_level_percent": {"Zr 4d": 21, "Pd 4d": 20, "Au 5d": 13, "the rest": 46}, "states_at_the_fermi_level_per_eV_per_atom_of_its_element": {"Zr 4d": 0.47, "Pd 4d": 0.15, "Au 5d": 0.075}}, "ground_state": {"method": "r²SCAN", "program": "our DFT code", "energy_above_hull_meV_per_atom": 0, "magnetic_order": "none"}, "notes_on_the_results": {"notes": ["Within 1.5 eV of the Fermi level the density of states, per eV and atom and averaged over about 0.1 eV, is highest (1.15) at the lower end of that range. Within 1.5 eV of the Fermi level it is lowest (0.23) at +0.75 eV.", "The rest of the states lies in shells that aren't named, such as most elements' outer s, or in no orbital, as between the atoms. At the Fermi level it is so large that the named shells are a poor description. Most metals' empty p shells aren't projected on, so their neighbours' counts and shares take in part of that weight."]}, "run_times": {"this_property": ["Our DFT code, r²SCAN single point with density of states (8 atoms, 9×9×9 k-mesh, 17×17×17 k-mesh for the density of states): 40 s on 16 vCPUs (AMD EPYC)."]}}